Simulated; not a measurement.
{"formula": "Ba4LaNb3O12", "space_group": "Fmm2", "property": "orbital make-up of the electronic states", "method": {"name": "r²SCAN, with Löwdin's projections of the states", "program": "our DFT code", "known_error": "In our tests on 61 crystals, our DFT code and VASP agreed within 0.05 eV on a centre and 1 point on a share nine times in ten, but another choice of orbitals often changes a share by 10 to 60% of itself, and typically moves a centre by 0.1 eV, or by 0.3 for an early metal's d and 0.7 for a metal's p."}, "notes": ["Our DFT code projects the states on free atoms' orbitals, made orthogonal by Löwdin's method, and our own script averages over energy, so counts and shares are approximate.", "A shell's centre is the mean energy of the middle 80% of its filled states, over all its element's atoms, and its marks are the means around their 10% and 90% points. Its count includes its share of the bonds, so a formally empty shell has one too.", "What a shell has below the lowest energy that is counted, as in the 2s bands of N, O and F, is left out, so its count can be short.", "Energies are from the Fermi level, and states are counted down to −12 eV, or −17 for Ba 5p. A shell may have gaps between its marks, so its centre is a mean and needn't be a level. Weight in a distant band can pull a mark far out, and the centre too.", "Densities of states are of both spins, and are converged to about 5%, except beside narrow peaks and in dips. Those at the Fermi level are averaged over about 0.1 eV, so beside a steep edge they take in its tail.", "The rest of the states lies in shells that aren't named, such as most elements' outer s, or in no orbital, as between the atoms. Most metals' empty p shells aren't projected on, so their neighbours' counts and shares take in part of that weight.", "The empty d shell of Ba is projected on for the shares, and not for the counts.", "The d shells of Ba and La are wide enough to take in part of the neighbours' states, so their weight in the filled states and at the Fermi level can be too high.", "The f shell of La is empty in the free atom, so its count is mixed in from other states, and its weight in the filled states and at the Fermi level depends much on the projection.", "These states are calculated without spin–orbit coupling, which would split Ba 5p.", "The remaining notes are on the crystal's structure and ground state.", "Without a U, r²SCAN can turn an insulating oxide or halide with moments into a metal.", "r²SCAN can give a metal moments that are too large, or that the real one lacks, and can choose the wrong order."], "structure": {"cell": {"a": 8.377, "b": 12.034, "c": 12.065}, "sites": [["Ba", "8b", 0.25, 0.25, 0], ["Ba", "8d", 0.2487, 0, 0.2449], ["La", "4a", 0, 0, 0.9978], ["Nb", "4a", 0, 0, 0.4933], ["Nb", "8c", 0, 0.2491, 0.7479], ["O", "8b", 0.25, 0.25, 0.2505], ["O", "8c", 0, 0.1231, 0.3747], ["O", "8c", 0, 0.1305, 0.1394], ["O", "8c", 0, 0.133, 0.6298], ["O", "8c", 0, 0.1407, 0.8694], ["O", "8d", 0.227, 0, 0.5166]], "relaxed_in": "r²SCAN", "starting_structure": "a calculated one from the Alexandria database"}, "values": {"filled_shells": {"Ba 5p": {"electrons_per_atom": 5.9, "centre_eV": -14.31, "lower_mark_eV": -14.5, "upper_mark_eV": -13.6}, "La 5d": {"electrons_per_atom": 1.3, "centre_eV": -5.82, "lower_mark_eV": -7.3, "upper_mark_eV": -2.7}, "La 4f": {"electrons_per_atom": 0.3, "centre_eV": -4.84, "lower_mark_eV": -6.4, "upper_mark_eV": -3.6}, "Nb 4d": {"electrons_per_atom": 2.8, "centre_eV": -5.7, "lower_mark_eV": -7.4, "upper_mark_eV": -0.3}, "O 2p": {"electrons_per_atom": 5.0, "centre_eV": -5.26, "lower_mark_eV": -6.9, "upper_mark_eV": -3.9}}, "states_at_the_fermi_level_per_eV_per_atom": 0.15, "mean_states_per_eV_per_atom_in_ranges_from_the_fermi_level": {"−1.5 to 0 eV": 0.067, "−0.3 to 0 eV": 0.22, "0 to 0.3 eV": 0.18, "0 to 1.5 eV": 0.39}, "shares_at_the_fermi_level_percent": {"Nb 4d": 73, "O 2p": 14, "La 5d": 5, "Ba 5d": 5, "La 4f": 1, "the rest": 2}, "states_at_the_fermi_level_per_eV_per_atom_of_its_element": {"Ba 5d": 0.035, "La 5d": 0.15, "La 4f": 0.017, "Nb 4d": 0.75, "O 2p": 0.037}}, "ground_state": {"method": "r²SCAN", "program": "our DFT code", "energy_above_hull_meV_per_atom": 71, "magnetic_order": "antiferromagnetic"}, "notes_on_the_results": {"notes": ["Within 1.5 eV of the Fermi level the density of states, per eV and atom and averaged over about 0.1 eV, is highest (0.67) at +1.20 eV. Unaveraged, it is under 0.002, as in a gap or a very light band, from about −3.48 to −0.53 eV.", "The remaining notes are on the crystal's structure and ground state.", "The crystal's relaxation began in space group Im-3m with 20 atoms in the primitive cell, and didn't keep that symmetry.", "The ground state's Fermi level lies about 0.5 eV above a gap of about 3.0 eV, with 4 electrons between them for every 40 atoms."]}, "run_times": {"this_property": ["Our DFT code, r²SCAN single point with density of states, 2 runs (40 atoms, 75 k-points, 600-point k-mesh for the density of states, spin-polarised): 9.4 to 14 min each on 16 vCPUs.", "Of these, the runs added for the analysis of the shells (methods run: r²SCAN) used 2.5 vCPU-hours.", "Of these, the runs added for the analysis of the Fermi level (methods run: r²SCAN) used 3.8 vCPU-hours.", "A calculation may also rest on runs that weren't added for it."]}}